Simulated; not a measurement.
{"formula": "HoWB4", "space_group": "Pbam", "property": "band gap", "method": {"name": "HSE06, without phonons or spin–orbit coupling, but for the values that name the coupling", "program": "our DFT code", "known_error": "In our tests on six semiconductors with 4f electrons in the core, HSE06's gap was narrower than the measured one, mostly an edge of absorption, by 0.35 eV on average and by up to 0.6."}, "notes": ["HSE06's band edges were sought on its k-mesh, at points where the ground state's bands lie at or near their edges, and where its own levels pointed to a narrower gap. So a place that symmetry doesn't fix is usually taken from those bands, and is only rough.", "Real 4f levels can lie within the gap, and absorb light below it.", "Coordinates of k are in the reciprocal axes of the conventional cell.", "The remaining notes are on the crystal's structure and ground state.", "Ho is calculated as trivalent, with its 4f electrons held in the core, so their moment and levels are left out. Its PAW file is pslibrary's, regenerated with an added f projector that was set by agreement with VASP.", "The ground state's values with spin–orbit coupling are our DFT code's without it, plus the changes that VASP finds in r²SCAN, since our DFT code can't add it with our PAW files that hold 4f electrons in the core."], "values": {"band_gap_eV": 0.4, "gap_type": "indirect", "valence_top_at": "zone-boundary point k = (0.5, 0, 0)", "conduction_bottom_at": "near k = (0.38, 0, 0.11)", "least_direct_gap_eV": 0.55, "least_direct_gap_at": "near k = (0.36, 0, 0)", "band_gap_with_spin_orbit_eV": 0.42, "least_direct_gap_with_spin_orbit_eV": 0.56}, "structure": {"cell": {"a": 6.009, "b": 11.61, "c": 3.608}, "sites": [["Ho", "4g", 0.1275, 0.1493, 0], ["W", "4g", 0.1303, 0.4159, 0], ["B", "4h", 0.0236, 0.6935, 0.5], ["B", "4h", 0.114, 0.5475, 0.5], ["B", "4h", 0.1335, 0.9681, 0.5], ["B", "4h", 0.213, 0.8136, 0.5]], "relaxed_in": "r²SCAN", "starting_structure": "a calculated one from the Materials Project"}, "ground_state": {"method": "r²SCAN", "program": "our DFT code", "energy_above_hull_meV_per_atom": 0, "band_gap_eV": 0.27, "band_gap_with_spin_orbit_eV": 0.29, "magnetic_order_without_4f_moments": "none"}, "notes_on_the_results": {"notes": ["At their nearest, the two edges' k-points lie 0.23 Å⁻¹ apart.", "The gap with spin–orbit coupling is HSE06's, plus the 0.02 eV that the coupling adds to the gap in VASP's r²SCAN on this structure. That is only an estimate. The least direct gap with it is estimated in the same way. The coupling can't be added in our DFT code, since our PAW files with 4f electrons in the core are only scalar-relativistic."]}, "run_times": {"this_property": ["Our DFT code, HSE06 single point with band energies, 3 runs (24 atoms, 64 k-points): from 4.2 min (bands at 6 k-points) to 6.6 min (bands at 8 k-points) on 16 vCPUs (AMD EPYC), summing to 17 min."]}}